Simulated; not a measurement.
{"formula": "C26H24CoN2O12", "space_group": "P-1", "property": "electric field gradients and quadrupole couplings", "method": {"name": "r²SCAN+rVV10", "program": "dft", "known_error": "In our tests on 74 crystals, none a known magnet or with a U, 83 quadrupole couplings lay typically 10% from the measured ones, but small ones can be far off, and in four salts with nearly degenerate d orbitals Fe's Mössbauer splittings were mostly 1.6 to 3 times too large."}, "notes": ["The gradients are for atoms at rest. Vzz is the tensor's principal value of largest size. A coupling is the size of eQVzz/h, for the isotope's tabulated quadrupole moment Q (Stone, IAEA, INDC(NDS)-0833, 2021). A site's number counts its element's sites in the structure's order.", "The gradients are those of the magnetic state, whose order, uneven filling of the orbitals or slight distortion can give a site a gradient or an asymmetry that the structure's symmetry forbids. Where it makes a site's atoms differ, the largest is given. An NQR line leaves out the hyperfine field of that order, which would split it.", "Our tests had no ²H, and no ¹⁴N in a molecule. Where water or a CH₃, NH₃ or NH₄ group turns, a measured coupling is an average, and can be far smaller.", "The remaining notes are on the crystal's structure and ground state.", "Without a U, the gap in r²SCAN+rVV10 of a compound with moments on an open d shell can be several times too narrow.", "r²SCAN+rVV10 can choose the wrong magnetic order, or give one to a crystal that really has none."], "caution": "Some of these results are doubtful; see the notes after them.", "structure": {"cell": {"a": 6.699, "b": 8.358, "c": 11.18, "alpha": 86.4, "beta": 90.3, "gamma": 83.95}, "sites": [["N", "2i", 0.0943, 0.8009, 0.8995], ["H", "2i", 0.077, 0.5419, 0.1763], ["H", "2i", 0.1341, 0.3267, 0.036], ["H", "2i", 0.1993, 0.7792, 0.2162], ["H", "2i", 0.2025, 0.0362, 0.6198], ["H", "2i", 0.2457, 0.6114, 0.5004], ["H", "2i", 0.3045, 0.8594, 0.3592], ["H", "2i", 0.2917, 0.4088, 0.3502], ["H", "2i", 0.3329, 0.9071, 0.8242], ["H", "2i", 0.3071, 0.0493, 0.1381], ["H", "2i", 0.3462, 0.094, 0], ["H", "2i", 0.4052, 0.706, 0.6747], ["H", "2i", 0.4349, 0.7471, 0.2101], ["Co", "1a", 0, 0, 0], ["C", "2i", 0.0137, 0.3251, 0.1004], ["C", "2i", 0.0202, 0.5539, 0.8212], ["C", "2i", 0.1712, 0.5619, 0.736], ["C", "2i", 0.1892, 0.2133, 0.8087], ["C", "2i", 0.1935, 0.2756, 0.68], ["C", "2i", 0.2056, 0.4394, 0.6474], ["C", "2i", 0.2121, 0.1623, 0.5941], ["C", "2i", 0.2413, 0.485, 0.5277], ["C", "2i", 0.2431, 0.8069, 0.8203], ["C", "2i", 0.2507, 0.2089, 0.4752], ["C", "2i", 0.2649, 0.3713, 0.4426], ["C", "2i", 0.2846, 0.0871, 0.3844], ["C", "2i", 0.2841, 0.693, 0.7368], ["O", "2i", 0.037, 0.1457, 0.8438], ["O", "2i", 0.278, 0.9374, 0.4266], ["O", "2i", 0.2929, 0.0143, 0.0567], ["O", "2i", 0.3196, 0.737, 0.2632], ["O", "2i", 0.3197, 0.1259, 0.2793], ["O", "2i", 0.3419, 0.2251, 0.8715]], "relaxed_in": "r²SCAN+rVV10", "starting_structure": "a measured one from the Crystallography Open Database"}, "values": {"sites": {"N": {"Vzz_1e21_V_per_m2": -7.11, "asymmetry": 0.18, "isotope": "14N", "quadrupole_coupling_size_MHz": 3.52, "highest_NQR_line_MHz": 2.8}, "H1": {"Vzz_1e21_V_per_m2": 2.84, "asymmetry": 0.07, "isotope": "2H", "quadrupole_coupling_size_MHz": 0.196, "highest_NQR_line_MHz": 0.15}, "H2": {"Vzz_1e21_V_per_m2": 2.74, "asymmetry": 0.07, "isotope": "2H", "quadrupole_coupling_size_MHz": 0.19, "highest_NQR_line_MHz": 0.146}, "H3": {"Vzz_1e21_V_per_m2": 3.37, "asymmetry": 0.1, "isotope": "2H", "quadrupole_coupling_size_MHz": 0.233, "highest_NQR_line_MHz": 0.18}, "H4": {"Vzz_1e21_V_per_m2": 2.85, "asymmetry": 0.06, "isotope": "2H", "quadrupole_coupling_size_MHz": 0.197, "highest_NQR_line_MHz": 0.15}, "H5": {"Vzz_1e21_V_per_m2": 2.84, "asymmetry": 0.06, "isotope": "2H", "quadrupole_coupling_size_MHz": 0.196, "highest_NQR_line_MHz": 0.15}, "H6": {"Vzz_1e21_V_per_m2": 1.81, "asymmetry": 0.13, "isotope": "2H", "quadrupole_coupling_size_MHz": 0.125, "highest_NQR_line_MHz": 0.098}, "H7": {"Vzz_1e21_V_per_m2": 2.85, "asymmetry": 0.02, "isotope": "2H", "quadrupole_coupling_size_MHz": 0.197, "highest_NQR_line_MHz": 0.149}, "H8": {"Vzz_1e21_V_per_m2": 2.82, "asymmetry": 0.06, "isotope": "2H", "quadrupole_coupling_size_MHz": 0.195, "highest_NQR_line_MHz": 0.149}, "H9": {"Vzz_1e21_V_per_m2": 3.35, "asymmetry": 0.11, "isotope": "2H", "quadrupole_coupling_size_MHz": 0.231, "highest_NQR_line_MHz": 0.18}, "H10": {"Vzz_1e21_V_per_m2": 3.2, "asymmetry": 0.13, "isotope": "2H", "quadrupole_coupling_size_MHz": 0.221, "highest_NQR_line_MHz": 0.173}, "H11": {"Vzz_1e21_V_per_m2": 2.9, "asymmetry": 0.06, "isotope": "2H", "quadrupole_coupling_size_MHz": 0.2, "highest_NQR_line_MHz": 0.153}, "H12": {"Vzz_1e21_V_per_m2": 3.28, "asymmetry": 0.11, "isotope": "2H", "quadrupole_coupling_size_MHz": 0.227, "highest_NQR_line_MHz": 0.177}, "Co": {"Vzz_1e21_V_per_m2": -11.7, "asymmetry": 0.9, "Vzz_axis": "at 88° to its shortest bond (to O)", "isotope": "59Co", "quadrupole_coupling_size_MHz": 119, "highest_NQR_line_MHz": 23.3}, "C1": {"Vzz_1e21_V_per_m2": 3.06, "asymmetry": 0.76}, "C2": {"Vzz_1e21_V_per_m2": 2.73, "asymmetry": 0.11}, "C3": {"Vzz_1e21_V_per_m2": 3.46, "asymmetry": 0.28}, "C4": {"Vzz_1e21_V_per_m2": 3.67, "asymmetry": 0.35}, "C5": {"Vzz_1e21_V_per_m2": 2.34, "asymmetry": 0.37}, "C6": {"Vzz_1e21_V_per_m2": 2.62, "asymmetry": 0.36}, "C7": {"Vzz_1e21_V_per_m2": 3.17, "asymmetry": 0.06}, "C8": {"Vzz_1e21_V_per_m2": 2.98, "asymmetry": 0.14}, "C9": {"Vzz_1e21_V_per_m2": 3.03, "asymmetry": 0.75}, "C10": {"Vzz_1e21_V_per_m2": 2.24, "asymmetry": 0.64}, "C11": {"Vzz_1e21_V_per_m2": 3.4, "asymmetry": 0.1}, "C12": {"Vzz_1e21_V_per_m2": 3.64, "asymmetry": 0.76}, "C13": {"Vzz_1e21_V_per_m2": 2.92, "asymmetry": 0.09}, "O1": {"Vzz_1e21_V_per_m2": -11.1, "asymmetry": 0.86, "isotope": "17O", "quadrupole_coupling_size_MHz": 6.85, "highest_NQR_line_MHz": 1.85}, "O2": {"Vzz_1e21_V_per_m2": 12.2, "asymmetry": 0.07, "isotope": "17O", "quadrupole_coupling_size_MHz": 7.55, "highest_NQR_line_MHz": 2.26}, "O3": {"Vzz_1e21_V_per_m2": -12.4, "asymmetry": 0.79, "isotope": "17O", "quadrupole_coupling_size_MHz": 7.67, "highest_NQR_line_MHz": 2.1}, "O4": {"Vzz_1e21_V_per_m2": -11.9, "asymmetry": 0.89, "isotope": "17O", "quadrupole_coupling_size_MHz": 7.39, "highest_NQR_line_MHz": 1.99}, "O5": {"Vzz_1e21_V_per_m2": -14.2, "asymmetry": 0.26, "isotope": "17O", "quadrupole_coupling_size_MHz": 8.79, "highest_NQR_line_MHz": 2.6}, "O6": {"Vzz_1e21_V_per_m2": -12.2, "asymmetry": 0.5, "isotope": "17O", "quadrupole_coupling_size_MHz": 7.53, "highest_NQR_line_MHz": 2.16}}}, "ground_state": {"method": "r²SCAN+rVV10", "program": "dft", "energy_above_hull_meV_per_atom": 161, "magnetic_order": "ferromagnetic", "kind_of_order_is_decided_in_this_method": false}, "notes_on_the_results": {"notes": ["By Löwdin's projections, Co's d orbitals hold 7.26 electrons, and dxy + dx²−y² − (dxz + dyz)/2 − dz² is −0.42, with z along the axis of Vzz. These counts move charge from anions to cations, so they compare only between sites with like neighbours, and to about 0.03 electron. A positive imbalance makes Vzz more positive, but uneven p orbitals, which aren't counted, often outweigh it.", "Where the asymmetry is near 1, Vzz's sign and axis say little.", "The remaining notes are on the crystal's structure and ground state.", "Its volume ends 5% smaller than in the measured structure from which it began. The calculation leaves out thermal and zero-point expansion.", "The magnetic order is undecided, since the lowest states are too close to rank with confidence."]}, "run_times": {"this_property": ["r²SCAN+rVV10 single point with electric field gradients (65 atoms, 72 k-points, spin-polarised): 3.3 min on 16 vCPUs (AMD EPYC).", "r²SCAN+rVV10 single point (65 atoms, 72 k-points, spin-polarised): 4.3 min on 16 vCPUs (AMD EPYC).", "Together these used 2.0 vCPU-hours."]}}